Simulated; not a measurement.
{"formula": "BaAu2GaSn", "space_group": "P4/nmm", "property": "plasma frequency and Fermi velocity", "method": {"name": "r²SCAN", "program": "The DFT code and BoltzTraP2 26.3.1", "known_error": "In our tests on 28 metals, its plasma frequencies missed the measured ones by 13% in the median and were mostly too high, most of all in the magnets Fe and FeSn, at 1.7 and 2.6 times the measured."}, "notes": ["BoltzTraP2 interpolated the bands from 544 irreducible k-points. The sums over the Fermi surface are at 300 K, without spin–orbit coupling. The plasma frequency is Drude's, unscreened. All electrons are taken to have one mean free path λ, which isn't calculated. Correlations that make electrons heavier are left out."], "structure": {"origin_choice": 2, "cell": {"a": 4.742, "c": 10.922}, "sites": [["Ba", "2c", 0.25, 0.25, 0.2553], ["Au", "2a", 0.75, 0.25, 0], ["Au", "2c", 0.25, 0.25, 0.6092], ["Ga", "2b", 0.75, 0.25, 0.5], ["Sn", "2c", 0.25, 0.25, 0.8661]], "relaxed_in": "r²SCAN", "starting_structure": "a calculated one from the Open Quantum Materials Database"}, "values": {"plasma_frequency_eV": 4.59, "rms_fermi_velocity_1e5_m_per_s": 6.47, "resistivity_times_mean_free_path_1e-16_ohm_m2": 16.1, "lowest_plasma_frequency_eV": 3.86, "highest_plasma_frequency_eV": 4.92, "resistivity_times_mean_free_path_along_best_axis_1e-16_ohm_m2": 13.3, "resistivity_times_mean_free_path_along_worst_axis_1e-16_ohm_m2": 27.5}, "ground_state": {"method": "r²SCAN", "program": "dft", "energy_above_hull_meV_per_atom": 3, "magnetic_order": "none"}, "notes_on_the_results": {"notes": ["The plasma frequency is 4.92 eV in the ab plane and 3.86 along c, with a root mean square of 4.59. On their own k-mesh, these sums have 0.47 states per eV and atom at the Fermi level.", "The resistivity times λ is 13.3 × 10⁻¹⁶ Ω m² in the ab plane and 27.5 along c, with a harmonic mean of 16.1."]}, "run_times": {"this_property": ["r²SCAN single point with band energies (10 atoms, 196 k-points, bands at 40 k-points): 22 s on 4 vCPUs (AMD EPYC).", "r²SCAN single point with band energies, 6 runs (10 atoms, 196 k-points): from 10 s (bands at 92 k-points) to 22 s (bands at 320 k-points) on 16 vCPUs (AMD EPYC), summing to 1.7 min.", "BoltzTraP2, band interpolation and Boltzmann transport, 4 runs (10 atoms): from 6 s (6 bands, 40 irreducible k-points) to 11 s (7 bands, 544 irreducible k-points) on 4 vCPUs (AMD EPYC), summing to 30 s.", "Together these used 30 vCPU-minutes."]}}